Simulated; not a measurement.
{"formula": "Sr2CeUO6", "space_group": "P2_1/c", "property": "effective masses", "method": {"name": "r²SCAN+U without spin–orbit coupling or phonons, as the bare bands' conductivity masses, averaged over each edge's carriers at 300 K", "program": "The DFT code and BoltzTraP2 26.3.1"}, "notes": ["A carrier's mass is the harmonic mean over directions.", "The distance to the next band is the least at one k-point, among the states within 0.1 eV of the edge.", "A density-of-states mass is that of one band with both spins which would hold as many carriers.", "The moments are held in their order, which a real crystal may have lost at 300 K. Another order, even of nearly the same energy, can halve or double a heavy mass.", "Values are capped at 50 mₑ. A heavier mass is only rough, and the interpolation's noise can make it far too light.", "These masses can depend strongly on the U, and with the same U two codes differed by a quarter in one of our tests. Real carriers in such a crystal may hop as small polarons, which are left out.", "In reality an actinide's 5f bands are much changed by spin–orbit coupling and by correlation, which are left out, so the figures for any edge that is made of them are only a rough guide.", "Coordinates of k are in the reciprocal axes of the conventional cell.", "The remaining notes are on the crystal's structure and ground state.", "The ground state's moments on uranium are the spins alone, without the orbital moments that spin–orbit coupling brings. The real moments on uranium, and their order, may be quite different, or they may vanish.", "In our tests on UO₂, CeO₂ and CeF₃, the gap in r²SCAN+U was about 1 to 3 eV too narrow (against the measured gaps in Chen and Kaltsoyannis, J. Phys. Chem. C 126, 11426, 2022; Lukens et al., Chemical Science, 2023; and Itoh et al., Journal of Luminescence, 2009).", "With spin–orbit coupling a gap in r²SCAN+U is usually too narrow, so it needn't be nearer the real one than the gap without.", "r²SCAN+U can choose the wrong magnetic order, or give one to a crystal that really has none."], "caution": "Some of these results are doubtful; see the notes after them.", "values": {"electron_mass_mₑ": 2.5, "electron_masses_by_direction_mₑ": {"at 16° from c": 2.0, "along b": 2.7, "at 16° from the normal to the bc plane": 3.0}, "electron_density_of_states_mass_mₑ": 2.6, "effective_density_of_conduction_states_at_300_K_per_cm3": 1.1e+20, "conduction_bottom_at": "zone-boundary point k = (0.5, 0, 0)", "distance_to_the_next_conduction_band_of_its_spin_eV": 0.0, "distance_to_the_conduction_bottom_of_the_other_spin_eV": 0.14, "hole_mass_mₑ": "over 50", "hole_masses_by_direction_mₑ": {"at 10° from a": "over 50", "at 10° from the normal to the ab plane": "over 50", "along b": "over 50"}, "hole_density_of_states_mass_mₑ": 32, "effective_density_of_valence_states_at_300_K_per_cm3": 4.5e+21, "valence_top_at": "Γ", "distance_to_the_next_valence_band_of_its_spin_eV": 0.0, "distance_to_the_valence_top_of_the_other_spin_eV": 1.58}, "structure": {"cell": {"a": 6.026, "b": 6.212, "c": 10.532, "beta": 124.87}, "sites": [["Sr", "4e", 0.2616, 0.0484, 0.7478], ["Ce", "2a", 0, 0, 0], ["U", "2d", 0.5, 0, 0.5], ["O", "4e", 0.1516, 0.0506, 0.2639], ["O", "4e", 0.2665, 0.6876, 0.0552], ["O", "4e", 0.3805, 0.214, 0.0661]], "relaxed_in": "r²SCAN+U (U = 1 eV on Ce and 1 eV on uranium)", "starting_structure": "a calculated one from the Alexandria database"}, "ground_state": {"method": "r²SCAN+U", "program": "dft", "energy_above_hull_meV_per_atom": 0, "magnetic_order": "ferrimagnetic"}, "notes_on_the_results": {"notes": ["Holes, whose edge lies at Γ: 250 mₑ at 10° from a, 1200 at 10° from the normal to the ab plane and 1700 along b, with a harmonic mean of 550. Their density-of-states mass, that of one band with both spins which would hold as many carriers as all their valleys do, is 31.6 mₑ. At the edge's own wavevector, the next band of its spin lies 0.01 eV lower. Among the states within 0.1 eV of the edge, that vertical distance falls to zero. The other spin's edge lies about 1.58 eV lower.", "HSE06 puts the conduction bottom at zone-boundary point k = (0, 0.5, 0.5), so the electrons' masses may differ from these.", "The gap of these bands, 1.12 eV, is well under HSE06's, 2.82, so their edges may be other states than the real ones, or have other shapes.", "The conduction band may be cerium's 4f, which r²SCAN misplaces."], "on_the_method": {"known_error": "We have no test on magnets or on bands as narrow as its holes', whose masses depend strongly on the functional and the U, and whose real carriers often hop as small polarons."}}, "run_times": {"this_property": ["r²SCAN+U single point with band energies, 6 runs (20 atoms, 120 k-points, spin-polarised): from 1.7 min (bands at 55 k-points) to 4.6 min (bands at 320 k-points) on 16 vCPUs (Intel Xeon), summing to 20 min.", "BoltzTraP2, band interpolation and Boltzmann transport (20 atoms, 20 bands, 501 irreducible k-points): 8 s on 4 vCPUs (Intel Xeon).", "Together these used 5.2 vCPU-hours."]}}